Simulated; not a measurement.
{"formula": "EuMoON2", "space_group": "P1", "property": "magnetic ground state among collinear orders", "method": {"name": "r²SCAN", "program": "dft", "known_error": "On compounds whose moments are Eu's in our tests, it told rightly whether a magnet has a net moment or is an antiferromagnet in 40 of 65, gave a net moment to 25 of the 51 antiferromagnets, and gave moments to all 6 that have no magnetic order. Its competing phases and elements may have used any of our builds. Put on one zero, their energies agreed within 0.13 meV per atom in nine of ten, but about one magnetic run in fifty ended in another state."}, "notes": ["The moments are spins alone, and a site's is that within a sphere whose radius is about 0.4 of its atom's shortest bond.", "A label such as Eu1 counts that element's sites, in the structure's order.", "The polarisation is averaged over about 0.1 eV.", "Eu's filled 4f levels lie too high, and can add states of one spin at the Fermi level, so the polarisation may be far too large.", "r²SCAN puts Eu's filled 4f levels too high, which narrows the gap of a compound of divalent Eu or closes it, and its volume can be 5% too small.", "r²SCAN can choose the wrong magnetic order in a metal."], "caution": "Some of these results are doubtful; see the notes after them.", "values": {"magnetic_order": "ferromagnetic", "kind_of_order_is_decided_in_this_method": false, "net_moment_μB_per_formula_unit": 6.75, "magnetisation_T": 1.26, "site_moments_μB": {"Eu1": 6.44, "Eu2": 6.47, "Eu3": 6.44, "Eu4": 6.44, "Mo1": 0.09, "Mo2": 0.05, "Mo3": 0.06, "Mo4": 0.1, "N2": -0.05, "N3": -0.04, "N6": -0.04, "N7": -0.05, "N8": -0.04}, "spin_polarisation_at_fermi_level_percent": 87, "list_of_orders": [{"order": "parallel spins", "energy_meV_per_magnetic_atom": 0}, {"order": "spins opposed in all of the Eu3–Eu4 pairs at 3.80 Å, all of the Eu1–Eu2 pairs at 3.95 Å, all of the Eu1–Eu4 pairs at 4.01 Å, none of the Eu2–Eu4 pairs at 5.38 Å, none at 5.45 Å and none of the Eu1–Eu3 pairs at 5.54 Å", "energy_meV_per_magnetic_atom": 0.2}, {"order": "spins opposed in all of the Eu3–Eu4 pairs at 3.80 Å, none of the Eu1–Eu2 pairs at 3.95 Å, all of the Eu1–Eu4 pairs at 4.01 Å, all of the Eu2–Eu4 pairs at 5.38 Å, all at 5.45 Å and none of the Eu1–Eu3 pairs at 5.54 Å", "energy_meV_per_magnetic_atom": 1.8}]}, "structure": {"cell": {"a": 5.584, "b": 5.607, "c": 9.704, "alpha": 73.79, "beta": 73.92, "gamma": 60.57}, "sites": [["Eu", "1a", 0, 0, 0], ["Eu", "1a", 0.2624, 0.2259, 0.257], ["Eu", "1a", 0.4945, 0.5103, 0.5065], ["Eu", "1a", 0.7488, 0.7642, 0.735], ["Mo", "1a", 0.1054, 0.1531, 0.6325], ["Mo", "1a", 0.3638, 0.3853, 0.8728], ["Mo", "1a", 0.6483, 0.6189, 0.1145], ["Mo", "1a", 0.9011, 0.8449, 0.3612], ["O", "1a", 0.0356, 0.9098, 0.5312], ["O", "1a", 0.513, -0.0675, 0.5248], ["O", "1a", 0.5398, 0.3785, 0.0432], ["O", "1a", 0.7364, 0.2491, 0.308], ["N", "1a", 0.0314, 0.4171, 0.0296], ["N", "1a", 0.2382, 0.2817, 0.7411], ["N", "1a", 0.2419, 0.7563, 0.2473], ["N", "1a", 0.26, 0.7397, 0.7915], ["N", "1a", 0.5323, 0.9161, 0.9804], ["N", "1a", 0.7393, 0.7817, 0.2405], ["N", "1a", 0.7555, 0.2419, 0.7533], ["N", "1a", 1.0132, 0.4573, 0.484]], "relaxed_in": "r²SCAN", "starting_structure": "a calculated one from the Open Quantum Materials Database"}, "ground_state": {"method": "r²SCAN", "program": "dft", "energy_above_hull_meV_per_atom": 0}, "notes_on_the_results": {"notes": ["By their coarse meshes of k-points, the list's energies can be several meV off.", "The crystal's relaxation moved far from the starting structure.", "The magnetic order is undecided, since the lowest states are too close to rank with confidence. One of them has opposed spins and no net moment, and the values are for another. The pairs that O or N bridges at over 140° are Eu–O–Eu at 5.38 to 5.61 Å (159 to 171°); and Eu–N–Eu at 5.54 to 5.70 Å (159 to 179°).", "This is the lowest state found from 32 collinear starts. The list's distances and energies, per Eu, are from rougher runs with fewer k-points, on the structure relaxed from parallel spins. With the full k-points, and relaxed only where that promised a gain, the best other state lies 0.1 meV per Eu higher. The list leaves out further states, from +1.8 up."]}}